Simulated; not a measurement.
{"material": "amorphous SiO₂/largely crystalline HfO₂ with an oxide layer of Bi, at 10.9×10¹⁴ cations/cm²", "family": "thinner and thicker dipole layers between amorphous silica and largely crystalline hafnia", "design": {"dopant": "Bi", "codopant": null, "share": 50, "cations": 12}, "added_cations_1e14_per_cm2": {"Bi": 10.88}, "method": "Learned potentials made this structure. NEP89 quenched the two films, and PET-MAD relaxed them, and then, with every mass set to 25 u, melted the middle of the stack at 5000 K, held it at 3200 K for 4.5 ps, cooled it to 1400 K in 9 ps and then to 100 K, and relaxed it. r²SCAN at 500 eV (PAW, Γ point, dipole correction) then relaxed it for up to 12 steps, towards 0.12 eV/Å. Atoms tagged 0 stayed where the potentials put them, and those tagged 2 moved as one body. The undoped stacks' and crystalline oxides' values were calculated beforehand in the DFT code, with the same PAW files. A threshold shift is the vacuum step of a blank, which is the same stack with a layer of HfO₂, less this stack's. The blank's layer has as many cations as this one. What HSE06 adds to the blank is taken from a blank with eight. No cell was tested for whether bonds still join the silica to the hafnia.", "check_against_measurements": "At this dose the method failed its check. With La, Al and Y, mean shifts from the blank were 0.37 V off, where predicting no shift gives 0.29, though the three came out in the measured order. From the stack with no layer, which wasn't the check's zero, they were 0.20 V off. The measured values were interpolated or scaled from other doses, and the other elements and quantities are unchecked at this one. No measured shift was compared for Bi.", "limits": "There is no silicon channel, gate metal or fixed charge, and the layer was put at the interface by hand. The potentials have no explicit long-range electrostatics. PET-MAD's energies favour large dipoles more than r²SCAN's do, so it probably exaggerates differences between layers. The slab's free faces can set its gap. The melt's height is fixed by an assumed volume for each oxide, which the added thickness mostly repeats.", "note": "This is one small glass. Its step scatters from glass to glass by 0.6 to 1.2 V, depending on the layer, so only the mean of many is a prediction. A state's shares are as the DFT code divides it among the atoms, and another division would give other shares.", "zero_of_the_shifts": "The blank only adds HfO₂ to HfO₂, which should shift nothing, yet its vacuum step lies 0.41 ± 0.05 V from that of the stack with no layer, for an unknown cause. So the zero of these shifts is unsure by about that much, and those from the blank were mostly more negative than the measured ones.", "threshold_shift_of_all_cells_V": {"mean": -0.987, "standard_error": 0.062, "cells": 127, "mean_from_the_stack_with_no_layer": -0.577}, "r2SCAN": {"vacuum_step_hafnia_less_silica_eV": 0.546, "slab_gap_eV": 1.399, "highest_filled_state_shares": {"O": 0.79, "Si": 0.0, "Hf": 0.04, "Bi": 0.17}, "lowest_empty_state_shares": {"O": 0.39, "Si": 0.02, "Hf": 0.0, "Bi": 0.59}, "threshold_shift_V": -2.301, "largest_force_left_eV_per_angstrom": 0.076, "dopants": {"Bi": {"effective_coordination_number": 3.67, "oxygen_bond_angstrom": 2.198, "share_of_its_oxygens_on_Si": 0.41, "share_of_its_oxygens_on_Hf": 0.56}}, "Si_O_Si_bridges": 38, "oxygens_on_one_Si": 20, "O_O_bonds": 0}, "structure_from_the_learned_potentials": {"cell_angstrom": [10.5, 10.5, 31.0], "elements": "O Si O Si O O O O O O Si O Si O O O O Si O Si O O O Si O O Si O O O O Si Si Si O O Si O Si O O O O O O O Si Si Si O Si O Si Si O Si O O O O Si O Si Si O O O O O O Si O O Hf O O Hf Hf Hf Hf O Hf O O Hf O Hf Hf Hf Hf O Hf O O O Hf O O Hf Hf O O O O O O O O O O O Hf Hf O O O O O Hf O Hf Hf O Hf Hf O O O Hf O O O O O O O Hf O O O O O O O O Bi O O O O Bi O O O O Bi Bi Bi O Bi Bi O Bi Bi Bi Bi O O O O O Bi O O", "tags": "011100111010010010100100011001100000111000110001110100000111101111111011211212222112122221111221122112222122121211212221211211122221121111121211111111111111111111111111111111", "positions_angstrom": [[3.092, 1.121, 7.525], [9.98, 7.788, 11.516], [5.026, 6.216, 9.954], [5.816, 1.784, 10.847], [2.183, 6.984, 5.734], [3.866, 6.94, 7.774], [1.928, 2.396, 9.29], [0.072, 6.592, 10.584], [2.597, 9.301, 11.766], [9.058, 6.115, 8.443], [1.373, 10.057, 11.04], [5.565, 9.463, 7.366], [1.804, 0.98, 8.49], [0.424, 4.492, 8.953], [3.583, 2.873, 5.711], [0.832, 9.074, 6.372], [9.631, 1.891, 10.069], [8.568, 6.41, 6.932], [1.942, 10.253, 9.517], [7.041, 9.083, 7.928], [3.903, 4.361, 8.008], [8.373, 7.752, 11.574], [1.005, 6.893, 8.045], [4.42, 4.039, 6.494], [9.868, 6.897, 6.043], [4.447, 3.747, 15.767], [3.385, 2.606, 16.283], [9.535, 0.22, 5.364], [8.294, 2.97, 7.993], [9.441, 2.402, 12.647], [4.811, 0.55, 10.74], [8.001, 0.454, 5.897], [0.483, 0.132, 6.099], [3.167, 1.306, 5.92], [6.786, 10.088, 5.159], [8.024, 4.979, 6.31], [1.638, 3.883, 9.835], [3.822, 4.877, 13.103], [7.92, 2.929, 12.358], [7.524, 7.674, 7.174], [7.779, 2.079, 5.718], [0.487, 0.898, 7.546], [6.791, 9.004, 9.528], [5.728, 7.446, 17.154], [7.997, 10.326, 7.426], [5.934, 3.531, 6.7], [3.774, 6.914, 6.13], [8.223, 2.569, 9.553], [10.221, 8.786, 14.353], [0.953, 3.55, 11.305], [7.532, 3.424, 6.642], [5.084, 8.672, 12.178], [3.947, 5.738, 8.881], [5.308, 9.598, 5.769], [4.627, 8.132, 5.418], [0.841, 7.464, 6.521], [4.285, 0.281, 5.352], [6.878, 1.655, 9.6], [5.082, 3.209, 10.978], [0.982, 0.956, 11.718], [0.016, 2.21, 11.434], [4.343, 5.45, 5.666], [0.036, 6.051, 9.041], [3.627, 8.908, 13.03], [7.978, 3.633, 10.829], [2.94, 6.042, 17.589], [0.792, 9.978, 14.549], [2.693, 5.147, 9.916], [2.281, 2.021, 15.271], [1.712, 0.873, 5.287], [6.831, 6.268, 17.092], [3.154, 7.458, 13.51], [3.724, 3.106, 23.834], [6.334, 4.863, 20.305], [1.177, 0.633, 17.531], [8.925, 8.352, 25.789], [2.364, 10.456, 15.741], [10.222, 3.101, 25.417], [2.31, 8.354, 24.316], [4.974, 3.102, 25.419], [6.445, 10.102, 24.027], [1.923, 4.612, 18.79], [4.832, 1.166, 21.452], [8.974, 6.601, 23.831], [9.789, 10.279, 21.713], [8.924, 1.354, 25.789], [10.222, 6.601, 25.417], [10.223, 10.101, 25.418], [7.559, 1.352, 24.313], [8.971, 5.194, 18.61], [2.463, 8.17, 22.121], [3.756, 3.083, 21.658], [2.281, 3.126, 20.219], [8.974, 10.1, 23.832], [3.676, 8.354, 25.792], [1.153, 7.227, 16.932], [7.322, 3.888, 13.471], [3.675, 4.858, 25.793], [2.309, 4.855, 24.317], [3.74, 6.389, 21.702], [5.044, 4.781, 21.921], [0.866, 4.852, 25.839], [3.675, 1.355, 25.792], [8.925, 4.853, 25.79], [1.197, 6.604, 24.028], [8.561, 0.976, 17.467], [8.975, 3.102, 23.831], [6.118, 8.351, 25.837], [8.728, 9.799, 20.146], [6.447, 3.101, 24.028], [7.707, 6.407, 19.938], [4.973, 10.101, 25.418], [1.423, 1.37, 19.412], [7.486, 8.283, 22.235], [6.118, 1.351, 25.84], [4.932, 3.358, 19.879], [1.196, 3.102, 24.03], [1.196, 10.104, 24.029], [7.56, 4.852, 24.314], [8.229, 1.306, 22.152], [2.309, 1.353, 24.318], [0.977, 7.727, 20.476], [0.1, 7.77, 13.031], [7.559, 8.352, 24.314], [3.214, 10.19, 21.574], [3.676, 9.988, 14.183], [2.441, 1.44, 22.262], [3.724, 10.103, 23.834], [4.973, 6.601, 25.417], [6.445, 6.601, 24.027], [3.725, 6.605, 23.833], [10.137, 8.24, 21.89], [0.272, 3.052, 18.641], [0.867, 8.352, 25.841], [5.025, 6.462, 20.031], [10.434, 1.432, 20.777], [8.669, 6.733, 21.661], [2.566, 4.824, 22.261], [10.177, 6.017, 20.427], [0.867, 1.351, 25.841], [2.388, 6.302, 20.13], [6.118, 4.851, 25.839], [4.696, 8.832, 21.134], [1.281, 9.929, 20.664], [8.337, 6.735, 17.403], [3.962, 5.928, 15.683], [0.378, 5.518, 17.865], [10.255, 7.851, 15.642], [6.63, 5.622, 15.579], [8.734, 9.395, 13.991], [5.493, 5.074, 11.893], [7.723, 4.968, 22.158], [0.557, 8.155, 18.595], [6.552, 4.98, 18.076], [3.304, 0.468, 19.524], [7.416, 9.434, 12.366], [6.926, 3.572, 15.773], [4.525, 8.119, 18.782], [8.727, 3.955, 16.882], [10.154, 2.206, 16.755], [4.684, 9.079, 10.021], [8.066, 3.721, 19.82], [8.363, 9.482, 18.096], [6.516, 10.026, 21.271], [5.082, 1.438, 18.842], [1.912, 5.778, 13.114], [2.562, 8.621, 16.545], [6.263, 9.646, 18.962], [6.891, 1.634, 12.152], [4.122, 1.197, 16.768], [1.834, 5.754, 15.194], [9.326, 3.158, 21.525], [0.008, 9.196, 10.892], [2.749, 3.231, 17.632]]}, "structure_after_r2SCAN": {"cell_angstrom": [10.5, 10.5, 31.0], "elements": "O Si O Si O O O O O O Si O Si O O O O Si O Si O O O Si O O Si O O O O Si Si Si O O Si O Si O O O O O O O Si Si Si O Si O Si Si O Si O O O O Si O Si Si O O O O O O Si O O Hf O O Hf Hf Hf Hf O Hf O O Hf O Hf Hf Hf Hf O Hf O O O Hf O O Hf Hf O O O O O O O O O O O Hf Hf O O O O O Hf O Hf Hf O Hf Hf O O O Hf O O O O O O O Hf O O O O O O O O Bi O O O O Bi O O O O Bi Bi Bi O Bi Bi O Bi Bi Bi Bi O O O O O Bi O O", "tags": "011100111010010010100100011001100000111000110001110100000111101111111011211212222112122221111221122112222122121211212221211211122221121111121211111111111111111111111111111111", "positions_angstrom": [[3.092, 1.121, 7.525], [9.964, 7.857, 11.554], [5.065, 6.142, 9.933], [5.926, 1.554, 10.802], [2.183, 6.984, 5.734], [3.866, 6.94, 7.774], [1.93, 2.419, 9.248], [-0.032, 6.637, 10.584], [2.692, 9.257, 11.774], [9.058, 6.115, 8.443], [1.484, 10.039, 11.064], [5.565, 9.463, 7.366], [1.804, 0.98, 8.49], [0.413, 4.518, 8.971], [3.583, 2.873, 5.711], [0.832, 9.074, 6.372], [9.721, 1.819, 10.028], [8.568, 6.41, 6.932], [1.979, 10.264, 9.518], [7.041, 9.083, 7.928], [3.903, 4.361, 8.008], [8.361, 8.001, 11.671], [1.005, 6.893, 8.045], [4.42, 4.039, 6.494], [9.868, 6.897, 6.043], [4.663, 3.395, 15.551], [3.614, 2.265, 16.11], [9.535, 0.22, 5.364], [8.294, 2.97, 7.993], [9.51, 2.31, 12.622], [4.926, 0.326, 10.755], [8.001, 0.454, 5.897], [0.483, 0.132, 6.099], [3.167, 1.306, 5.92], [6.786, 10.088, 5.159], [8.024, 4.979, 6.31], [1.633, 3.89, 9.821], [3.812, 4.658, 12.97], [7.971, 2.742, 12.299], [7.524, 7.674, 7.174], [7.779, 2.079, 5.718], [0.487, 0.898, 7.546], [6.847, 8.913, 9.502], [5.913, 6.97, 17.026], [7.997, 10.326, 7.426], [5.934, 3.531, 6.7], [3.774, 6.914, 6.13], [8.282, 2.448, 9.518], [10.37, 8.589, 14.424], [0.97, 3.528, 11.287], [7.532, 3.424, 6.642], [5.132, 8.39, 12.129], [3.947, 5.738, 8.881], [5.308, 9.598, 5.769], [4.627, 8.132, 5.418], [0.841, 7.464, 6.521], [4.285, 0.281, 5.352], [6.965, 1.499, 9.529], [5.203, 2.978, 10.981], [1.111, 0.955, 11.723], [0.086, 2.15, 11.411], [4.343, 5.45, 5.666], [0.021, 6.077, 9.06], [3.71, 8.692, 12.98], [8.017, 3.484, 10.796], [3.183, 5.692, 17.49], [1.001, 9.722, 14.551], [2.684, 5.158, 9.902], [2.529, 1.628, 15.123], [1.712, 0.873, 5.287], [7.044, 5.826, 16.952], [3.124, 7.28, 13.425], [3.875, 2.517, 23.687], [6.532, 4.292, 20.193], [1.457, 0.232, 17.445], [9.076, 7.763, 25.642], [2.598, 10.1, 15.738], [10.372, 2.512, 25.27], [2.461, 7.765, 24.169], [5.124, 2.513, 25.271], [6.596, 9.513, 23.879], [2.125, 4.151, 18.674], [5.002, 0.606, 21.388], [9.125, 6.012, 23.684], [9.989, 9.729, 21.612], [9.075, 0.765, 25.641], [10.372, 6.012, 25.269], [10.374, 9.512, 25.27], [7.709, 0.763, 24.166], [9.234, 4.708, 18.521], [2.651, 7.591, 21.994], [3.978, 2.489, 21.534], [2.573, 2.587, 20.025], [9.124, 9.511, 23.684], [3.826, 7.766, 25.645], [1.361, 6.836, 16.851], [7.227, 3.628, 13.362], [3.826, 4.269, 25.646], [2.46, 4.266, 24.17], [3.92, 5.794, 21.582], [5.233, 4.189, 21.796], [1.016, 4.263, 25.692], [3.826, 0.766, 25.644], [9.076, 4.264, 25.642], [1.347, 6.015, 23.881], [8.829, 0.492, 17.456], [9.126, 2.513, 23.683], [6.269, 7.762, 25.69], [8.951, 9.19, 20.044], [6.598, 2.512, 23.881], [7.895, 5.836, 19.802], [5.124, 9.512, 25.271], [1.648, 0.864, 19.368], [7.635, 7.677, 22.073], [6.268, 0.762, 25.692], [5.203, 2.754, 19.741], [1.347, 2.513, 23.882], [1.347, 9.515, 23.882], [7.71, 4.263, 24.166], [8.422, 0.739, 21.999], [2.459, 0.764, 24.17], [1.176, 7.216, 20.394], [0.105, 7.658, 13.035], [7.709, 7.763, 24.166], [3.418, 9.628, 21.477], [3.952, 9.692, 14.179], [2.569, 0.881, 22.085], [3.875, 9.514, 23.686], [5.123, 6.012, 25.27], [6.596, 6.012, 23.879], [3.876, 6.016, 23.686], [10.32, 7.68, 21.795], [0.512, 2.602, 18.555], [1.018, 7.763, 25.694], [5.216, 5.868, 19.9], [10.59, 0.874, 20.623], [8.865, 6.167, 21.533], [2.737, 4.244, 22.097], [10.383, 5.472, 20.296], [1.018, 0.762, 25.694], [2.591, 5.807, 19.993], [6.268, 4.262, 25.692], [4.885, 8.267, 20.98], [1.492, 9.376, 20.564], [8.541, 6.252, 17.335], [4.149, 5.571, 15.575], [0.615, 5.08, 17.728], [10.436, 7.571, 15.645], [6.905, 5.237, 15.422], [8.885, 9.281, 14.253], [5.554, 4.851, 11.904], [7.889, 4.385, 21.996], [0.72, 7.687, 18.523], [6.679, 4.452, 17.818], [3.525, -0.076, 19.399], [7.337, 9.362, 12.866], [7.068, 3.194, 15.838], [4.684, 7.551, 18.689], [8.974, 3.505, 16.796], [10.349, 1.745, 16.681], [4.787, 8.844, 10.04], [8.274, 3.192, 19.639], [8.612, 8.954, 17.983], [6.729, 9.423, 21.093], [5.324, 0.861, 18.73], [1.924, 5.601, 13.076], [2.777, 8.232, 16.455], [6.497, 9.042, 18.815], [7.078, 1.341, 12.054], [4.361, 0.884, 16.675], [1.992, 5.448, 15.137], [9.493, 2.598, 21.384], [0.109, 9.206, 10.938], [2.958, 2.97, 17.386]]}, "run_times": ["melt and quench of 2 cells with the learned potential PET-MAD, 64 runs (174 atoms): 2,103 to 5,799 s each on 4 vCPUs (AMD EPYC, Intel Xeon).", "r²SCAN relaxation, 127 runs (174 atoms): 125 to 728 s each on 16 vCPUs (AMD EPYC, Intel Xeon).", "HSE06 single point, 4 runs (174 atoms): 515 to 901 s each on 16 vCPUs (AMD EPYC)."]}